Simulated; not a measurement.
{"formula": "(NH4)2VO(P2O7)", "space_group": "P4bm", "property": "electronic permittivity and Born charges", "method": {"name": "HSE06 perturbation theory, with the ions held, on the structure from r²SCAN+U+rVV10 (U = 1 eV on V), in its magnetic order", "program": "dft", "known_error": "In our tests of HSE06 on 15 magnetic insulators, beside four in which it gave no value or didn't finish, the electronic permittivity was typically 6% from the measured one, and no crystal's mean error was much over 10%, except in two compounds of Eu, whose values were 20 and 51% too high, but no tested crystal was molecular or hydrogen-bonded or was made of layers or chains."}, "notes": ["The indices and the reflectance, at normal incidence, hold well below the gap and above the vibrations, and the polarisability is by Clausius and Mossotti's relation. A single permittivity is a mean over directions, and the single index and the reflectance follow from the mean electronic permittivity. The principal indices are listed lowest first, and the birefringence is their spread.", "Tensors have x along a and y in the plane of a and b, and a Born tensor is that of the atom at its site's listed position, with a row for each direction of the field. An element's sites are numbered in the structure's order.", "The remaining notes are on the crystal's structure and ground state.", "r²SCAN+U+rVV10 can choose the wrong magnetic order, or give one to a crystal that really has none.", "A U can give moments to a compound with one d electron that really has none, as it does the metal SrVO₃, and VO₂, whose ions really pair."], "caution": "Some of these results are doubtful; see the notes after them.", "structure": {"cell": {"a": 8.354, "c": 5.569}, "sites": [["N", "4c", 0.1687, 0.6687, 0], ["H", "4c", 0.1841, 0.6841, 0.1796], ["H", "4c", 0.2457, 0.7457, -0.0909], ["H", "8d", 0.0524, 0.6911, 0.9506], ["V", "2a", 0, 0, 0.4861], ["P", "4c", 0.3714, 0.8714, 0.4971], ["O", "2a", 0, 0, 0.7709], ["O", "2b", 0.5, 0, 0.3991], ["O", "4c", 0.3715, 0.8715, 0.7668], ["O", "8d", 0.076, 0.214, 0.3834]], "relaxed_in": "r²SCAN+U+rVV10 (U = 1 eV on V)", "starting_structure": "a calculated one from the Materials Project"}, "values": {"electronic_permittivity": 2.55, "refractive_index": 1.6, "principal_refractive_indices": [1.559, 1.618, 1.618], "birefringence": 0.059, "reflectance_below_the_gap": 0.053, "electronic_polarisability_Å3_per_formula_unit": 15.8, "electronic_permittivity_tensor": [[2.62, 0, 0], [0, 2.62, 0], [0, 0, 2.43]], "born_charges_e": [{"site": "N", "mean": -0.69, "tensor": [[-0.69, -0.21, 0.01], [-0.21, -0.69, 0.01], [0.02, 0.02, -0.68]]}, {"site": "H1", "mean": 0.43, "tensor": [[0.38, 0.03, 0.06], [0.03, 0.38, 0.06], [0.06, 0.06, 0.54]]}, {"site": "H2", "mean": 0.61, "tensor": [[0.63, 0.38, -0.32], [0.38, 0.63, -0.32], [-0.37, -0.37, 0.56]]}, {"site": "H3", "mean": 0.49, "tensor": [[0.69, 0.04, 0.24], [0.05, 0.3, 0.04], [0.28, 0.02, 0.48]]}, {"site": "V", "mean": 3.32, "tensor": [[3.79, 0.02, 0], [-0.02, 3.79, 0], [0, 0, 2.38]]}, {"site": "P", "mean": 3.68, "tensor": [[4.06, -0.06, 0.04], [-0.06, 4.06, 0.04], [0.05, 0.05, 2.92]]}, {"site": "O1", "mean": -1.03, "tensor": [[-0.72, 0, 0], [0, -0.72, 0], [0, 0, -1.65]]}, {"site": "O2", "mean": -1.93, "tensor": [[-2.35, -1.3, 0], [-1.3, -2.35, 0], [0, 0, -1.09]]}, {"site": "O3", "mean": -1.58, "tensor": [[-1.39, -0.06, 0.06], [-0.06, -1.39, 0.06], [0.07, 0.07, -1.97]]}, {"site": "O4", "mean": -1.81, "tensor": [[-1.35, -0.68, -0.03], [-0.68, -3.0, -0.23], [0.01, -0.07, -1.07]]}]}, "ground_state": {"method": "r²SCAN+U+rVV10", "program": "dft", "energy_above_hull_meV_per_atom": 14, "magnetic_order": "antiferromagnetic"}, "notes_on_the_results": {"notes": ["The structure's stability wasn't tested in HSE06. In r²SCAN+U+rVV10 a vibration at Γ is imaginary, at 192i cm⁻¹."]}, "run_times": {"this_property": ["HSE06 single point (42 atoms, 16 k-points, spin-polarised): 2.2 min on 16 vCPUs (AMD EPYC).", "HSE06 DFPT permittivity and Born charges with their ground state (42 atoms, 16 k-points, further k-points of its own for the field's response, spin-polarised): 7.6 min on 32 vCPUs (Intel Xeon).", "Together these used 4.6 vCPU-hours."]}}